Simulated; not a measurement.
{"property": "adsorption energy", "adsorbate": "SiMe3Cl", "adsorbate_name": "chlorotrimethylsilane", "adsorbate_formula": "C3H9ClSi", "surface": "bare anatase TiO₂(101)", "series": ["Adsorption of trimethylsilyl compounds, Me3SiX, on bare anatase TiO₂(101), changing the group X", "Adsorption of the methylchlorosilanes on bare anatase TiO₂(101), changing the number of Cl", "Adsorption of SiMe3Cl on bare oxides, changing the oxide", "Adsorption of SiMe3Cl on bare TiO₂ and SrTiO₃, changing the form and face"], "definition": "The energy of the slab with one adsorbate, less those of the relaxed clean slab and the free adsorbate, so that a negative one means binding. It has no zero-point, thermal or spin–orbit term.", "method": "Plane-wave PAW DFT, with a dipole correction and Gaussian smearing of 0.01 eV, extrapolated to none. r²SCAN+rVV10 relaxed the slabs at a cutoff of 570 eV with the Γ point. rev-vdW-DF2, RPBE-D3, HSE06-D3 and ωB97M-V are self-consistent single points on those structures, at 510 eV (570 for ωB97M-V). D3 is the dftd3 library's, with zero damping for RPBE and Becke–Johnson damping for HSE06. The free adsorbate is in a box, at Γ, relaxed from a conformer that the learned potential OrbMol chose. The DFT code's cutoffs are the middle of a smooth edge, and its single points have its search for lower electronic states. The slab's runs have no spin, and that with the adsorbate was tested for a magnetic state.", "slab": "The slab was cut from the bulk crystal, with 4 corrugated layers, of which the lowest is held. Its back is bare and relaxed. Its cell has 96 O and 48 Ti, and one adsorbate on one side, which is 0.86 per nm².", "search": "The learned potential PET-MAD with D3 and another learned potential proposed poses from 240 starts and 48 further moves. DFT took a few steps in 13 trials, and went on to relax 7. The search was for the whole molecule, and didn't look for its reactions, whose products may lie much lower. Starts were put in contact, so a barrier may lie between the gas and a structure here.", "known_errors": "Against 25 measured energies of small molecules on bare MgO, TiO₂ and ZnO, r²SCAN+rVV10 passed our check. It missed them by 0.12 eV on average (20% of their mean), always binding too strongly, and changes between like cases by 0.08 eV (23%). The other methods' errors in the energies were 9% in rev-vdW-DF2, 17% in RPBE-D3, 24% in HSE06-D3 and 19% in ωB97M-V. None of those adsorbates had Cl or Si, so this case counts as unchecked. In 76 adsorptions of molecules on silicon and, less often, its oxide and nitride, mostly weak ones, the mean differences from our values corrected to CCSD(T) were 8% (0.05 eV) for r²SCAN+rVV10, 10% for rev-vdW-DF2, 12% for ωB97M-V, 15% for RPBE-D3 and 17% for HSE06-D3. In 70 random cases, two searches that were at least as thorough as this one differed by over 0.05 eV in five (by up to 1.2 eV, or about 50%), and in a sixth only one of them found a minimum with the molecule whole. So a lower structure is missed in a few per cent or more. In 25 cases, 1.3 to 2 times the area moved the energy by 0.02 eV on average (1%), and 0.19 at most. In 27 cases on nine crystalline faces, a slab half as thick again moved it by 0.01 eV on average (1%) and 0.08 at most, but on rutile TiO₂(110) the thickness moved it by up to 0.3 eV (12%).", "adsorption_energy_eV": {"r²SCAN+rVV10": -0.75, "rev-vdW-DF2": -0.61, "RPBE-D3": -0.66, "HSE06-D3": -0.89, "ωB97M-V": -0.8}, "agreement": "The 5 functionals agree on the sign. They span 0.28 eV, or 37% of r²SCAN+rVV10's value.", "lower_product_from_another_start": {"about": "So in r²SCAN+rVV10 the whole adsorbate is at best metastable. The barrier to this wasn't calculated and may be high, and other products may lie lower.", "binding": "It is split into C3H9Si (bonded to the surface's O) and Cl (bonded to the surface's Ti). Within the adsorbate 1 Si–Cl bond opened.", "energy_from_the_same_zero_eV": {"r²SCAN+rVV10": -1.34, "rev-vdW-DF2": -1.11, "RPBE-D3": -1.17, "HSE06-D3": -1.51, "ωB97M-V": -1.34}}, "log10_of_the_desorption_rate_per_s": {"about": "Only an estimate, which takes the binding energy for the barrier. Its prefactor of 1e16 per second is assumed, and could be off by two or three powers of ten. Each 0.1 eV of error in the energy is about another, and r²SCAN+rVV10 mostly binds too strongly, so the true rate is probably higher, and may lie outside the range. A reaction may come first.", "150 °C": {"r²SCAN+rVV10": 7, "range_over_the_functionals": [5, 9]}, "300 °C": {"r²SCAN+rVV10": 9, "range_over_the_functionals": [8, 11]}}, "in_r²SCAN+rVV10": {"geometry": {"about": "A bond here is a distance within 0.4 Å of the sum of two covalent radii, or 0.3 Å with H.", "binding": "Its Cl is bonded to 1 Ti of the surface.", "bonds_to_the_surface": {"adsorbate Cl (which had bonds to 1 Si) to surface Ti (which had bonds to 5 O)": {"ang": [2.78], "bond_index_ICOBI": [0.19]}}, "height_of_its_lowest_Cl_over_the_outermost_O_ang": 1.78, "its_most_changed_bonds_free_and_adsorbed_ang": {"Si–Cl": [[2.081, 2.125]]}, "largest_move_in_the_slab_but_for_H_ang": {"Ti": 0.09}, "shortest_distance_to_its_periodic_images_ang": 6.44}, "parts_of_the_energy_eV": {"straining_the_slab": 0.07, "straining_the_adsorbate": 0.1, "between_its_periodic_images_without_the_slab": 0.0, "joining_the_two_in_those_shapes": -0.92}, "rVV10's_term_within_the_whole_eV": -0.38, "bader_charges_e": {"net_on_the_adsorbate's_atoms": 0.05, "at_its_closest_bonds_before_and_after": {"adsorbate Cl (which had bonds to 1 Si)": [-0.81, -0.78], "surface Ti (which had bonds to 5 O)": [2.29, 2.31]}}, "dipole_of_the_free_adsorbate_debye": 2.26, "shift_of_the_vacuum_level_on_adsorption_eV": -0.8, "other_relaxed_structures": [{"binding": "Its H is near enough to the surface's Ti for a long or partial bond.", "closest_bonds": ["adsorbate H (which had bonds to 1 C) to surface Ti (which had bonds to 5 O), 2.61 Å"], "energy_from_the_same_zero_eV": -0.62}], "structure": {"about": "In Å, from the slab's nearest atom, with z along the outward normal.", "cell_ang": [[11.325, 0.0, 0.0], [0.0, 10.247, 0.0], [0.0, 0.0, 34.0]], "adsorbate": ["Si 0.18 3.11 2.89", "C 0.50 2.46 4.60", "H -0.31 2.77 5.27", "H 0.55 1.37 4.60", "H 1.44 2.85 5.00", "C -1.38 2.37 2.17", "H -2.00 3.15 1.72", "H -1.18 1.57 1.46", "H -1.99 1.93 2.97", "C 0.18 4.96 2.81", "H 0.00 5.30 1.78", "H -0.63 5.35 3.43", "H 1.12 5.37 3.15", "Cl 1.86 2.42 1.80"], "nearest_atoms_of_the_slab": ["O 0.00 0.00 0.00", "O 1.89 5.14 0.05", "O -1.88 5.11 0.02", "Ti -1.89 3.50 -0.86", "Ti 1.90 3.50 -0.77", "O -0.01 3.02 -0.68", "O -3.77 2.99 -0.62", "O -1.88 1.55 -1.41", "Ti 0.02 1.17 -1.43", "O 3.80 3.00 -0.64", "O 1.90 1.56 -1.42", "O -3.76 -0.02 0.02", "O 0.01 6.68 -1.39", "O 3.78 -0.01 0.01", "Ti -1.88 6.29 -1.39", "Ti 1.90 6.28 -1.39", "Ti -3.77 1.16 -1.39"]}}, "orbital_levels_from_the_vacuum_eV": {"about": "A thin slab's edges differ from a thick crystal's, and may be those of either face. An empty level within 1.2 eV of the vacuum is left out.", "r²SCAN+rVV10": {"clean_slab_over_the_whole_zone": {"highest_filled": -7.73, "lowest_empty": -4.96}, "free_adsorbate": {"highest_filled": -7.3}, "clean_slab_on_the_mesh": {"highest_filled": -7.85, "lowest_empty": -4.96}, "with_the_adsorbate_on_the_mesh": {"highest_filled": -7.06, "lowest_empty": -4.17, "shares_of_those_on_the_adsorbate": [0.0, 0.0]}}, "HSE06": {"clean_slab_over_the_whole_zone": {"highest_filled": -8.46, "lowest_empty": -4.55}, "free_adsorbate": {"highest_filled": -7.95}, "clean_slab_on_the_mesh": {"highest_filled": -8.58, "lowest_empty": -4.55}, "with_the_adsorbate_on_the_mesh": {"highest_filled": -7.79, "lowest_empty": -3.76, "shares_of_those_on_the_adsorbate": [0.0, 0.0]}}}, "runs_below": "They are those on the slab with its adsorbate, and any that ran out of memory. The references' had like inputs, and are left out with their warnings. The first steps were stopped after six on purpose, which the DFT code can call a failure.", "run_times": ["relaxations with a learned potential, and not DFT (158 atoms): 67 s on one shared H100.", "search for poses with the learned potential PET-MAD-S 1.6.0 and D3 (158 atoms): 1,992 s on 16 vCPUs (Intel Xeon).", "r²SCAN+rVV10 first steps from several poses in the DFT code, 4 runs (158 atoms): 252 to 616 s each on 8 vCPUs (AMD EPYC).", "r²SCAN+rVV10 relaxation, 5 runs (158 atoms): 57 to 396 s each on 8 vCPUs (AMD EPYC).", "run in the DFT code that needed more memory, 4 runs: 187 to 247 s each on 8 vCPUs (AMD EPYC).", "r²SCAN+rVV10 single point, 4 runs (158 atoms): 149 to 280 s each on 16 vCPUs (AMD EPYC).", "rev-vdW-DF2 and RPBE single points, 2 runs (158 atoms): 68 to 86 s each on 8 vCPUs (AMD EPYC).", "HSE06 single point (158 atoms): 21 s on one H200.", "ωB97M-V single point (158 atoms): 30 s on one H200.", "HSE06 single point (158 atoms): 21 s on one H100.", "ωB97M-V single point (158 atoms): 33 s on one H100."]}